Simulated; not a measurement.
{"formula": "CaCu2Zn10", "space_group": "Fmmm", "property": "orbital make-up of the electronic states", "method": {"name": "r²SCAN, with Löwdin's projections of the states", "program": "our DFT code", "known_error": "In our tests on 61 crystals, our DFT code and VASP agreed within 0.05 eV on a centre and 1 point on a share nine times in ten, but another choice of orbitals often changes a share by 10 to 60% of itself, and typically moves a centre by 0.1 eV, or by 0.3 for an early metal's d and 0.7 for a metal's p."}, "notes": ["Our DFT code projects the states on free atoms' orbitals, made orthogonal by Löwdin's method, and our own script averages over energy, so counts and shares are approximate.", "A shell's centre is the mean energy of the middle 80% of its filled states, over all its element's atoms, and its marks are the means around their 10% and 90% points. Its count includes its share of the bonds, so a formally empty shell has one too.", "In our tests against measurement (in arXiv:1505.05245 and arXiv:2007.11150), r²SCAN put the d states of Zn and Cd 1.6 to 3.2 eV too high.", "Energies are from the Fermi level, and states are counted down to −12 eV, or −17 for Zn 3d. A shell may have gaps between its marks, so its centre is a mean and needn't be a level. Weight in a distant band can pull a mark far out, and the centre too.", "Densities of states are of both spins, and are converged to about 5%, except beside narrow peaks and in dips. Those at the Fermi level are averaged over about 0.1 eV, so beside a steep edge they take in its tail.", "The empty d shell of Ca is projected on for the shares, and not for the counts.", "The d shell of Ca is wide enough to take in part of the neighbours' states, so its weight at the Fermi level can be too high."], "caution": "Some of these results are doubtful; see the notes after them.", "values": {"filled_shells": {"Cu 3d": {"electrons_per_atom": 9.8, "centre_eV": -3.4, "lower_mark_eV": -4.4, "upper_mark_eV": -2.5}, "Zn 3d": {"electrons_per_atom": 10.0, "centre_eV": -7.67, "lower_mark_eV": -8.3, "upper_mark_eV": -7.1}}, "states_at_the_fermi_level_per_eV_per_atom": 0.36, "mean_states_per_eV_per_atom_in_ranges_from_the_fermi_level": {"−1.5 to 0 eV": 0.32, "−0.3 to 0 eV": 0.37, "0 to 0.3 eV": 0.33, "0 to 1.5 eV": 0.24}, "shares_at_the_fermi_level_percent": {"Ca 3d": 20, "Cu 3d": 5, "Zn 3d": 2, "the rest": 73}, "states_at_the_fermi_level_per_eV_per_atom_of_its_element": {"Ca 3d": 0.96, "Cu 3d": 0.11, "Zn 3d": 0.009}}, "structure": {"cell": {"a": 4.974, "b": 12.454, "c": 12.466}, "sites": [["Ca", "4a", 0, 0, 0], ["Cu", "8e", 0.25, 0.25, 0], ["Zn", "8d", 0.25, 0, 0.25], ["Zn", "16m", 0, 0.1131, 0.3917], ["Zn", "16m", 0, 0.1795, 0.1723]], "relaxed_in": "r²SCAN", "starting_structure": "a calculated one from the Alexandria database"}, "ground_state": {"method": "r²SCAN", "program": "our DFT code", "energy_above_hull_meV_per_atom": 44, "magnetic_order": "none"}, "notes_on_the_results": {"notes": ["Within 1.5 eV of the Fermi level the density of states, per eV and atom and averaged over about 0.1 eV, is highest (0.39) at −0.10 eV. Within 1.5 eV of the Fermi level it is lowest (0.20) at the upper end of that range.", "The rest of the states lies in shells that aren't named, such as most elements' outer s, or in no orbital, as between the atoms. At the Fermi level it is so large that the named shells are a poor description. Most metals' empty p shells aren't projected on, so their neighbours' counts and shares take in part of that weight."]}, "run_times": {"this_property": ["Our DFT code, r²SCAN single point with density of states, 2 runs (13 atoms, 8×8×8 k-mesh, 15×15×15 k-mesh for the density of states): 50 to 60 s each on 16 vCPUs (AMD EPYC).", "Of these, the runs added for the analysis of the shells (methods run: r²SCAN) used 16 vCPU-minutes.", "Of these, the runs added for the analysis of the Fermi level (methods run: r²SCAN) used 13 vCPU-minutes.", "A calculation may also rest on runs that weren't added for it."]}}